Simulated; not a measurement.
{"formula": "ScTaO4", "space_group": "P2/c", "property": "Seebeck coefficient against doping and temperature", "of": {"carriers": "electrons"}, "method": {"name": "Boltzmann equation at a constant relaxation time, on r²SCAN's bands with spin–orbit coupling", "program": "The DFT code and BoltzTraP2 26.3.1", "known_error": "In our only tests with gaps over 1 eV in r²SCAN, on three oxides and TiCoSb, whose gaps reach 2.2 eV, it fell short of all 14 measured coefficients, typically by a third."}, "notes": ["BoltzTraP2 interpolated the bands from 377 k-points that symmetry leaves distinct, and misses further points near the edges by about 1 meV.", "Each mass is that of one parabolic band with as many electrons and the same conductivity or Seebeck coefficient.", "The values without an axis are for grains of all orientations side by side. In so low a symmetry the axes are the conductivity's principal ones, which are found anew at each doping and temperature.", "While one sign of carrier conducts, the coefficient depends on how the relaxation time changes with energy, and not on its length. The second set of values has scattering in proportion to the density of states, which in doped crystals missed measurements by more, nearly always falling short, and sometimes had the wrong sign.", "Doping only moves the Fermi level in the static crystal's bands, which is crude at 10²¹ per cm³. Phonon drag and polarons are left out, and whether the crystal can be so doped or so heated isn't calculated.", "The remaining notes are on the crystal's structure and ground state.", "In a wide-gap oxide of Ti, V, Nb, Ta, Mo or W, the gap in r²SCAN is typically 0 to 15% below the measured edge of absorption, by our tests."], "caution": "Some of these results are doubtful; see the notes after them.", "structure": {"cell": {"a": 4.807, "b": 5.69, "c": 5.11, "beta": 91.42}, "sites": [["Sc", "2e", 0, 0.1771, 0.25], ["Ta", "2f", 0.5, 0.6778, 0.25], ["O", "4g", 0.2358, 0.1159, 0.5944], ["O", "4g", 0.2824, 0.3932, 0.0646]], "relaxed_in": "r²SCAN", "starting_structure": "a calculated one from the Materials Project"}, "values": {"net_doping_per_cm3": [1e+18, 1e+19, 1e+20, 1e+21], "seebeck_coefficient_microvolt_per_K": {"300 K": [-767, -568, -371, -181], "600 K": [-831, -633, -435, -237], "900 K": [-861, -663, -465, -266]}, "seebeck_coefficient_with_scattering_by_density_of_states_microvolt_per_K": {"300 K": [-694, -496, -302, -130], "600 K": [-792, -593, -396, -203], "900 K": [-837, -638, -440, -244]}, "seebeck_coefficient_by_axis_microvolt_per_K": {"best conducting": {"300 K": [-784, -585, -387, -194], "600 K": [-840, -641, -443, -244], "900 K": [-867, -669, -470, -271]}, "second": {"300 K": [-750, -552, -355, -166], "600 K": [-823, -625, -426, -230], "900 K": [-857, -659, -460, -262]}, "third": {"300 K": [-761, -563, -366, -177], "600 K": [-827, -629, -430, -233], "900 K": [-856, -658, -459, -260]}}, "conductivity_over_relaxation_time_1e18_per_ohm_m_s": {"300 K": [0.0099, 0.099, 0.99, 9.2], "600 K": [0.0072, 0.072, 0.72, 6.8], "900 K": [0.0055, 0.055, 0.55, 5.3]}, "conductivity_over_relaxation_time_by_axis_1e18_per_ohm_m_s": {"best conducting": {"300 K": [0.012, 0.12, 1.2, 12], "600 K": [0.0097, 0.097, 0.97, 9.4], "900 K": [0.0077, 0.077, 0.76, 7.4]}, "second": {"300 K": [0.01, 0.1, 1.0, 8.9], "600 K": [0.0067, 0.067, 0.66, 6.2], "900 K": [0.0049, 0.049, 0.49, 4.7]}, "third": {"300 K": [0.0075, 0.075, 0.74, 6.8], "600 K": [0.0052, 0.052, 0.52, 4.9], "900 K": [0.0039, 0.039, 0.39, 3.7]}}, "fermi_level_above_the_conduction_band_bottom_eV": {"300 K": [-0.16, -0.1, -0.04, 0.03], "600 K": [-0.39, -0.27, -0.15, -0.03], "900 K": [-0.64, -0.46, -0.28, -0.1]}, "conductivity_mass_in_electron_masses": {"300 K": [2.8, 2.8, 2.9, 3.0], "600 K": [3.9, 3.9, 3.9, 4.1], "900 K": [5.1, 5.1, 5.1, 5.4]}, "seebeck_mass_in_electron_masses": {"300 K": [8.3, 8.3, 8.3, 8.1], "600 K": [6.8, 6.8, 6.8, 6.6], "900 K": [5.8, 5.8, 5.7, 5.6]}, "highest_power_factor_over_relaxation_time_1e10_W_per_m_K2_s": {"300 K": 30, "600 K": 38, "900 K": 37}, "doping_at_that_power_factor_per_cm3": {"300 K": 1e+21, "600 K": 1e+21, "900 K": 1e+21}, "seebeck_coefficient_at_that_power_factor_microvolt_per_K": {"300 K": -181, "600 K": -237, "900 K": -266}, "gap_of_these_bands_eV": 4.65}, "ground_state": {"method": "r²SCAN", "program": "dft", "energy_above_hull_meV_per_atom": 0, "magnetic_order": "none"}, "notes_on_the_results": {"notes": ["The bands have a gap of 4.65 eV, against a gap of 4.66 eV without spin–orbit coupling.", "Within 0.3 eV of their bottom, the conduction bands have minima at Γ (one valley, shared by 2 bands), at a point near k = (0.06, 0.5, −0.35) (2 valleys, 0.01 eV higher), at a point near k = (0.36, 0, 0.39) (2 valleys, 0.01 eV higher), at a point near k = (0.05, 0, −0.42) (2 valleys, 0.03 eV higher) and further off at other points. Here k is in the reciprocal axes of the conventional cell. Valleys with a barrier of under 15 meV between them count as one.", "The highest power factor is sought among the dopings of 10¹⁷ to 10²¹ per cm³ that give the coefficient the carriers' own sign, and leave the Fermi level within 0.5 eV of the gap. At 300, 600 and 900 K it is still rising at one of those limits.", "The remaining notes are on the crystal's structure and ground state.", "Learned potentials relaxed some other structures of this formula and put them higher, and DFT didn't calculate them, so one may still be lower."]}, "run_times": {"this_property": ["r²SCAN+SOC single point with band energies, 3 runs (12 atoms, 72 k-points): from 12 s (bands at 22 k-points) to 88 s (bands at 294 k-points) on 16 vCPUs (AMD EPYC), summing to 2.4 min.", "BoltzTraP2, band interpolation and Boltzmann transport (12 atoms, 16 bands, 377 irreducible k-points): 10 s on 4 vCPUs (Intel Xeon).", "BoltzTraP2, band interpolation and search for valleys (12 atoms, 16 bands, 377 irreducible k-points): 5 s on 4 vCPUs (Intel Xeon).", "Together these used 40 vCPU-minutes."]}}